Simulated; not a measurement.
{"formula": "YScUO6", "space_group": "P-31c", "property": "effective masses", "method": {"name": "r²SCAN without spin–orbit coupling or phonons, as the bare bands' conductivity masses, averaged over each edge's carriers at 300 K", "program": "The DFT code and BoltzTraP2 26.3.1"}, "notes": ["A carrier's mass is the harmonic mean over directions.", "The distance to the next band is the least at one k-point, among the states within 0.1 eV of the edge.", "Values are capped at 50 mₑ. A heavier mass is only rough, and the interpolation's noise can make it far too light.", "In reality an actinide's 5f bands are much changed by spin–orbit coupling and by correlation, which are left out, so the figures for any edge that is made of them are only a rough guide.", "Coordinates of k are in the reciprocal axes of the conventional cell.", "The remaining notes are on the crystal's structure and ground state.", "Where empty 5f levels set the gap, that in r²SCAN can be far narrower than a hybrid functional's, and we haven't tested it against measurement.", "With spin–orbit coupling a gap in r²SCAN is usually too narrow, so it needn't be nearer the real one than the gap without."], "caution": "Some of these results are doubtful; see the notes after them.", "values": {"electron_mass_mₑ": "over 50", "electron_masses_by_direction_mₑ": {"in the ab plane": "over 50", "along c": "over 50"}, "electron_density_of_states_mass_mₑ": 47, "effective_density_of_conduction_states_at_300_K_per_cm3": 8.1e+21, "conduction_bottom_at": "Γ", "distance_to_the_next_conduction_band_eV": 0.0, "hole_mass_mₑ": 2.3, "hole_masses_by_direction_mₑ": {"in the ab plane": 3.0, "along c": 1.6}, "hole_density_of_states_mass_mₑ": 2.4, "effective_density_of_valence_states_at_300_K_per_cm3": 9.2e+19, "valence_top_at": "Γ", "distance_to_the_next_valence_band_eV": 0.21}, "structure": {"cell": {"a": 5.529, "c": 9.424}, "sites": [["Y", "2b", 0, 0, 0], ["Sc", "2c", "1/3", "2/3", 0.25], ["U", "2d", "2/3", "1/3", 0.25], ["O", "12i", 0.0038, 0.3506, 0.6363]], "relaxed_in": "r²SCAN", "starting_structure": "a calculated one from the Alexandria database"}, "ground_state": {"method": "r²SCAN", "program": "dft", "energy_above_hull_meV_per_atom": 78, "magnetic_order": "none"}, "notes_on_the_results": {"notes": ["Electrons, whose edge lies at Γ: 280 mₑ in the ab plane and 730 along c, with a harmonic mean of 350. Their density-of-states mass, with all bands and valleys, is 47.1 mₑ. At the edge's own wavevector, the next band lies 0.02 eV higher. Among the states within 0.1 eV of the edge, that vertical distance falls to zero.", "With spin–orbit coupling the conduction bottom is at a point near k = (0.17, 0, 0), so the electrons' masses may differ from these."], "on_the_method": {"known_error": "We have no test on bands as narrow as its electrons', whose masses depend strongly on the functional, and whose real carriers often hop as small polarons."}}, "run_times": {"this_property": ["r²SCAN single point with band energies, 2 runs (18 atoms, 48 k-points): 21 s (bands at 40 k-points) and 22 s (bands at 35 k-points) on 4 vCPUs (Intel Xeon).", "r²SCAN single point with band energies, 3 runs (18 atoms, 48 k-points): from 12 s (bands at 91 k-points) to 24 s (bands at 320 k-points) on 16 vCPUs (Intel Xeon), summing to 57 s.", "BoltzTraP2, band interpolation and Boltzmann transport (18 atoms, 6 bands, 142 irreducible k-points): 6 s on 4 vCPUs (AMD EPYC).", "Together these used 18 vCPU-minutes."]}}